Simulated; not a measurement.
{"formula": "NbCoRhZn", "space_group": "F-43m", "property": "optical response and colour of a metal", "method": {"name": "r²SCAN", "program": "dft", "known_error": "In our tests on 21 metals, its reflectance near 633 nm missed the measured one by 4 percentage points in the median, but by 19 to 28 in copper, TiN and AuAl₂, and in an earlier test by 38 in VN."}, "notes": ["The spectrum is that of independent particles, without local fields or spin–orbit coupling. The free electrons' damping isn't calculated, but taken as 0.1 eV. The transitions between bands are smeared by 0.1 eV, and their lifetimes, which would smooth peaks and dips, are left out.", "A reflectance is a flat surface's at normal incidence, and the colour is that of its mirror reflection in daylight. They and ε are means over polarisations. The film is free-standing and has that mean ε, and the sunlight is AM1.5G. The sphere is far smaller than the wavelength, and a value for a range is a mean over photon energy.", "These are the figures of the magnetic order that is given, and can change much with that order. The plasma energy and colour can be far off if the moments are false. Its magnetic order, with its orbitals, has less symmetry than the structure, and so adds to any difference between polarisations. Domains, or warmth, would average that part out.", "The lowest plasmon is taken as the first energy at which ε₁ rises through zero with an ε₂ under 2, or under 5 if that zero is sharp. The strongest peak of energy loss can lie far higher. Over 8 eV ε₁ often grazes zero, so the plasmon can be many eV wide, and another zero could have counted. Its energy hasn't been tested against measurement.", "The remaining notes are on the crystal's structure and ground state.", "r²SCAN puts the magnetic metals Cr, Fe and Co too low in energy beside many of their compounds, so one that has been made can seem unstable, most of all where that element is among its competing phases.", "r²SCAN can give a metal moments that are too large, or that the real one lacks, and can choose the wrong order."], "values": {"unscreened_plasma_energy_of_free_electrons_eV": 2.46, "polarisation_of_plasmon_and_onset": "in the direction in which the crystal conducts best", "lowest_plasmon_eV": 15.36, "interband_onset_eV": null, "reflectance_percent": {"450 nm": 57, "550 nm": 54, "633 nm": 53, "650 nm": 53}, "permittivity_at_633_nm": {"ε1": 16, "ε2": 25}, "interband_ε2": {"0.5 eV": 49, "0.75 eV": 36, "1 eV": 21, "1.25 eV": 25, "1.5 eV": 24, "2 eV": 25, "3 eV": 28, "5 eV": 8.3}, "colour_CIELAB": {"L*": 79, "a*": -1, "b*": -3, "C*": 3}, "sunlight_absorbed_by_an_opaque_piece_percent": 45, "daylight_through_a_10_nm_film_percent": 15, "width_of_hyperbolic_range_eV": null, "absorption_of_a_small_sphere_in_water_um2_per_um3": {"400 to 700 nm": 7.5, "700 to 1350 nm": 3.4}, "mean_interband_ε2_from_800_to_2500_nm": 29}, "structure": {"cell": {"a": 6.062}, "sites": [["Nb", "4a", 0, 0, 0], ["Co", "4c", 0.25, 0.25, 0.25], ["Rh", "4d", 0.75, 0.75, 0.75], ["Zn", "4b", 0.5, 0.5, 0.5]], "relaxed_in": "r²SCAN", "starting_structure": "a calculated one from the Open Quantum Materials Database"}, "ground_state": {"method": "r²SCAN", "program": "dft", "energy_above_hull_meV_per_atom": 25, "magnetic_order": "antiferromagnetic"}, "notes_on_the_results": {"notes": ["The free electrons' plasma energy is 2.46 eV (2.5 along a, 2.5 along b and 2.3 along c). The plasmon is given for light polarised in the direction in which the crystal conducts best. That polarisation's ε₁ first rises through zero at 0.37 eV, but with an ε₂ of 67 that is too damped to count as a plasmon. The lowest zero that is sharp, or has little loss, is the plasmon at 15.36 eV.", "Up to 8 eV, the mean ε₂ of the transitions between bands has a local peak of 30 at 2.8 eV. For light polarised in the direction in which the crystal conducts best, the ε₂ of the transitions between bands is already over 1 at 0.3 eV, the lowest energy that is looked at, so no onset is given. A clear window, in which it stays under 1 just above the plasmon, is looked for only where the plasmon lies under 5 eV.", "The absorption of a small sphere of it in water has no strong, clear peak between 0.5 and 5 eV, but rises to 62 μm² per μm³ by 5 eV. The sphere's plasmon needs ε₁ near −3.5 and a small ε₂.", "From 3.17 eV to 3.32 eV, ε₁ is negative for one polarisation and positive for another, and that is the widest of several such stretches. But to count as hyperbolic it has to be larger in size than ε₂ in both, and no such range is 0.05 eV wide. Within that stretch it comes nearest at 3.24 eV, where ε is −3.6 + 24i along c and 0.50 + 24i along b.", "The order of its spins splits polarisations that the structure makes alike, so its contrast between polarisations and any hyperbolic range may owe something to that order, and aren't given as values."]}, "run_times": {"this_property": ["r²SCAN single point with independent-particle optics (8 atoms, 768 k-points, 384-point k-mesh for the optics, 125 bands, k·p interpolation between the k-points, spin-polarised): 4.0 min on 4 vCPUs (Intel Xeon)."]}}